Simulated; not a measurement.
{"formula": "NbVO4", "space_group": "I4_1/a", "property": "effective masses", "method": {"name": "r²SCAN+U without spin–orbit coupling or phonons, as the bare bands' conductivity masses, averaged over each edge's carriers at 300 K", "program": "The DFT code and BoltzTraP2 26.3.1", "known_error": "We have no test on magnets, whose masses depend strongly on the functional and the U."}, "notes": ["A carrier's mass is the harmonic mean over directions.", "The distance to the next band is the least at one k-point, among the states within 0.1 eV of the edge.", "A density-of-states mass is that of one band with both spins which would hold as many carriers.", "The moments are held in their order, which a real crystal may have lost at 300 K. Another order, even of nearly the same energy, can halve or double a heavy mass.", "These masses can depend strongly on the U, and with the same U two codes differed by a quarter in one of our tests. Real carriers in such a crystal may hop as small polarons, which are left out.", "Coordinates of k are in the reciprocal axes of the conventional cell.", "The remaining notes are on the crystal's structure and ground state.", "In our tests on oxides, the gap in r²SCAN with a U missed measured ones by 0.5 eV on average, and was about as often too wide as too narrow.", "r²SCAN+U can choose the wrong magnetic order, or give one to a crystal that really has none."], "caution": "Some of these results are doubtful; see the notes after them.", "values": {"electron_mass_mₑ": 2.0, "electron_masses_by_direction_mₑ": {"in the ab plane": 1.3, "along c": 45}, "electron_density_of_states_mass_mₑ": 4.1, "effective_density_of_conduction_states_at_300_K_per_cm3": 2.1e+20, "conduction_bottom_at": "near k = (0.53, 0.46, 0.01)", "distance_to_the_next_conduction_band_of_its_spin_eV": 0.0, "distance_to_the_conduction_bottom_of_the_other_spin_eV": 0.31, "hole_mass_mₑ": 2.3, "hole_masses_by_direction_mₑ": {"in the ab plane": 1.8, "along c": 4.5}, "hole_density_of_states_mass_mₑ": 3.4, "effective_density_of_valence_states_at_300_K_per_cm3": 1.6e+20, "valence_top_at": "near k = (0.53, 0.09, 0.01)", "distance_to_the_next_valence_band_of_its_spin_eV": 0.31, "distance_to_the_valence_top_of_the_other_spin_eV": 1.82}, "structure": {"origin_choice": 2, "cell": {"a": 4.871, "c": 10.229}, "sites": [["Nb", "4a", 0, 0.25, 0.125], ["V", "4b", 0, 0.25, 0.625], ["O", "16f", 0.2613, 0.001, 0.2827]], "relaxed_in": "r²SCAN+U (U = 1 eV on V)", "starting_structure": "a calculated one from the Materials Project"}, "ground_state": {"method": "r²SCAN+U", "program": "dft", "energy_above_hull_meV_per_atom": 86, "magnetic_order": "ferromagnetic"}, "notes_on_the_results": {"notes": ["The gap of these bands, 1.27 eV, is well under HSE06's, 2.49, but HSE06 can overstate the gaps of such compounds, so either may be the nearer.", "The remaining notes are on the crystal's structure and ground state.", "The crystal lies 86 meV per atom above another structure of this formula, one from OQMD in space group C2/m.", "The gap depends on the magnetic order: on the k-points of the final runs in r²SCAN+U, an order with opposed spins at +2.4 meV per V has a gap about 0.3 eV wider than the given order's."]}, "run_times": {"this_property": ["r²SCAN+U single point with band energies, 7 runs (12 atoms, 8×8×8 k-mesh, spin-polarised): from 10 s (bands at 75 k-points) to 28 s (bands at 320 k-points) on 16 vCPUs (AMD EPYC), summing to 1.8 min.", "BoltzTraP2, band interpolation and Boltzmann transport (12 atoms, 7 bands, 634 irreducible k-points): 37 s on 4 vCPUs (AMD EPYC).", "Together these used 32 vCPU-minutes."]}}